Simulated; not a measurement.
{"formula": "ScZr2Cu4Si4", "space_group": "Immm", "property": "relaxed structure and formation energy", "method": {"name": "r²SCAN", "program": "dft", "known_error": "On alloys and other crystals with few anions or none in our tests, it missed measured formation enthalpies by 0.05 eV per atom and volumes by 1.5% on average. Its competing phases and elements may have used any of our builds. Put on one zero, their energies agreed within 0.13 meV per atom in nine of ten, but about one magnetic run in fifty ended in another state."}, "notes": ["A learned potential took the relaxation's first steps, and DFT finished it. No distortion of lower symmetry was looked for, except any that an order of spins or orbitals brings, so the crystal may be unstable against one.", "The hull is built from a list of measured and predicted phases of these elements, in the same method. Most of those were relaxed by a learned potential and then loosely by DFT, which in a few left the potential's cell as it was.", "In our tests the cohesive energies of 22 transition metals missed by 0.4 eV per atom on average, and a compound carries its elements' errors in proportion.", "The states at the Fermi level are averaged over about 0.1 eV.", "A label such as Si1 counts that element's sites, in the structure's order.", "The formation energy is relative to hcp Sc (ferromagnetic in r²SCAN, unlike the real metal; the moments lower that metal by about 40 meV per Sc atom), ω-Zr (lower in r²SCAN than its usual form), fcc Cu and diamond Si.", "Our list of phases has no other structure of this formula, so none was compared."], "structure": {"cell": {"a": 3.937, "b": 6.388, "c": 13.048}, "sites": [["Sc", "2a", 0, 0, 0], ["Zr", "4j", 0.5, 0, 0.3754], ["Cu", "8l", 0, 0.3073, 0.329], ["Si", "4h", 0, 0.1904, 0.5], ["Si", "4i", 0, 0, 0.2155]], "relaxed_in": "r²SCAN", "before_relaxation": {"source": "a calculated one from the Open Quantum Materials Database", "space_group": "Immm", "cell": {"a": 3.95, "b": 6.42, "c": 13.114}, "sites": [["Sc", "2a", 0, 0, 0], ["Zr", "4j", 0.5, 0, 0.3758], ["Cu", "8l", 0, 0.3075, 0.33], ["Si", "4h", 0, 0.1899, 0.5], ["Si", "4i", 0, 0, 0.2158]]}}, "values": {"formation_energy_eV_per_atom": -0.621, "energy_above_hull_meV_per_atom": 16, "cohesive_energy_eV_per_atom": 5.14, "band_gap_eV": 0.0, "states_at_fermi_level_per_eV_per_atom": 0.35, "unenhanced_sommerfeld_coefficient_mJ_per_K2_per_mol_of_atoms": 0.81, "density_g_per_cm3": 6.01, "volume_Å3_per_atom": 14.92, "magnetic_order": "none", "dimensions_of_bonding": 3, "is_polar": false, "nearest_neighbours_Å": {"Cu–Si": 2.35, "Sc–Si": 2.79, "Zr–Si": 2.83}, "neighbours": {"Sc": "6 Si (4 at 2.79 and 2 at 2.81 Å), 8 Cu at 3.22 Å and 4 Zr at 3.58 Å", "Zr": "6 Si (4 at 2.83 and 2 at 2.87 Å), 6 Cu (4 at 2.85 and 2 at 2.94 Å), 1 Zr at 3.25 Å and 2 Sc at 3.58 Å [2 more Si at 3.41 Å]", "Cu": "4 Si (1 at 2.35, 2 at 2.39 and 1 at 2.46 Å), 1 Cu at 2.46 Å, 3 Zr (2 at 2.85 and 1 at 2.94 Å) and 2 Sc at 3.22 Å [2 more Cu at 2.94 Å]", "Si1": "2 Cu at 2.35 Å, 1 Si at 2.43 Å, 2 Sc at 2.79 Å and 4 Zr at 2.83 Å", "Si2": "6 Cu (4 at 2.39 and 2 at 2.46 Å), 1 Sc at 2.81 Å and 2 Zr at 2.87 Å"}, "shortest_distances_of_other_pairs_Å": {"Sc–Sc": 3.94}, "lowest_mixture_of_other_formulas": [{"formula": "Zr3Cu4Si4", "space_group": "Immm", "share_of_atoms": 0.5, "formation_energy_eV_per_atom": -0.621, "structure_is_from": "the Materials Project"}, {"formula": "Sc2ZrCu4Si4", "space_group": "Immm", "share_of_atoms": 0.5, "formation_energy_eV_per_atom": -0.654, "structure_is_from": "OQMD"}], "energy_above_that_mixture_meV_per_atom": 16}, "notes_on_the_results": {"notes": ["No lower state came from starting with parallel or opposed spins."]}, "run_times": {"relaxation_and_ground_state": ["The learned potential PET-MAD, first guess at the structure, which DFT may not use (11 atoms): 13 s on 4 vCPUs (AMD EPYC).", "r²SCAN single point, 8 runs (11 atoms): from 11 s (240 k-points, light settings) to 27 s (192 k-points, spin-polarised, light settings) on 4 vCPUs (AMD EPYC), summing to 2.6 min.", "r²SCAN single point, 4 runs (22 atoms, spin-polarised, light settings): from 15 s (96 k-points) to 25 s (120 k-points) on 16 vCPUs (AMD EPYC), summing to 74 s.", "r²SCAN relaxation (11 atoms, 240 k-points, 5 steps): 10 s on 16 vCPUs (AMD EPYC).", "r²SCAN single point with band energies (11 atoms, 288 k-points, bands at 210 k-points): 11 s on 16 vCPUs (AMD EPYC).", "Together these used 37 vCPU-minutes."]}}